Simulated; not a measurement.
{"formula": "MgNiNpO6", "space_group": "C2/c", "property": "Mössbauer parameters", "of": {"nucleus": "237Np"}, "method": {"name": "r²SCAN", "program": "dft", "known_error": "In our tests its isomer shifts missed 6 measured ones by 6 mm/s on average, of a range of 92."}, "notes": ["The parameters are for atoms at rest. They are calculated with harder PAW data than usual. Velocities are for the γ ray of 59.54 keV. They are calculated without the U, on the structure and in the magnetic order that r²SCAN+U gave. The coupling is eQVzz, for the ground level's tabulated quadrupole moment Q of +3886 mb (Stone, IAEA, INDC(NDS)-0833, 2021).", "The isomer shift is against NpAl₂, from the density at the nucleus by a straight line that is fitted to the measured shifts of 6 sites. So few sites, of which only one is in a metal, make the known error itself unsure. The one of Np(VI) was missed by 16 mm/s when it was left out of the fit. We haven't compared this nucleus's calculated couplings with measured ones.", "Spin–orbit coupling is left out, which can move the gradients at and beside Np. In our tests it moved some heavy elements' by next to nothing, and Bi's in Bi₂Se₃ by over half.", "The gradients are those of the magnetic state, whose order, uneven filling of the orbitals or slight distortion can give a site a gradient or an asymmetry that the structure's symmetry forbids.", "The remaining notes are on the crystal's structure and ground state.", "In our tests on oxides, the gap in r²SCAN with a U missed measured ones by 0.5 eV on average, and was about as often too wide as too narrow.", "With spin–orbit coupling a gap in r²SCAN+U is usually too narrow, so it needn't be nearer the real one than the gap without.", "r²SCAN+U can choose the wrong magnetic order, or give one to a crystal that really has none."], "caution": "The crystal's structure or ground state is in some doubt; see the notes after the results.", "structure": {"cell": {"a": 5.239, "b": 8.61, "c": 9.098, "beta": 91.69}, "sites": [["Mg", "4a", 0, 0, 0], ["Ni", "4e", 0, 0.3258, 0.25], ["Np", "4e", 0, 0.6653, 0.25], ["O", "8f", 0.1479, 0.489, 0.3678], ["O", "8f", 0.1607, 0.1709, 0.3636], ["O", "8f", 0.1627, 0.1731, 0.8709]], "relaxed_in": "r²SCAN+U (U = 2.4 eV on Ni and 1 eV on Np)", "starting_structure": "a calculated one from the Alexandria database"}, "values": {"sites": {"Np": {"isomer_shift_mm_per_s": -82, "quadrupole_coupling_mm_per_s": null}}}, "ground_state": {"method": "r²SCAN+U", "program": "dft", "energy_above_hull_meV_per_atom": 151, "magnetic_order": "antiferromagnetic", "kind_of_order_is_decided_in_this_method": false}, "notes_on_the_results": {"notes": ["At Np the calculation gives a quadrupole coupling eQVzz of −68.07 mm/s, from Vzz = −34.8 at 76° to its shortest bond (to O) and η = 0.93, with Vzz in 10²¹ V/m².", "No quadrupole coupling is given as a value, since the f shell may be partly filled, and this calculation can't be relied on for which of its orbitals are filled.", "No hyperfine field is given, since at Np it usually comes mostly from the 5f electrons' orbital moment, which needs spin–orbit coupling.", "The remaining notes are on the crystal's structure and ground state.", "The crystal's relaxation began in space group P-31c with 18 atoms in the primitive cell, and didn't keep that symmetry.", "The magnetic order is undecided, since the lowest states are too close to rank with confidence.", "The gap depends on the order: in r²SCAN+U and on the same k-points, another state, with a net moment of 1.0 μB per formula unit, has a gap that is 0.21 eV narrower.", "Against the structure on which the magnetic orders were first compared, the lowest one's relaxation strains the crystal by up to 3.4% and shifts atoms by up to 0.09 Å.", "The electrons with a U may settle in several states, and this is the lowest that a search found in this cell.", "The ground state's band edges weren't searched for again with spin–orbit coupling, so its gap with that may be too wide."]}, "run_times": {"this_property": ["r²SCAN single point, 2 runs (36 atoms, spin-polarised): 79 s (36 k-points) and 3.9 min (112 k-points) on 16 vCPUs (Intel Xeon).", "r²SCAN single point with electric field gradients (36 atoms, 112 k-points, spin-polarised, 800 eV cutoff): 11 min on 16 vCPUs (Intel Xeon).", "Together these used 4.4 vCPU-hours."]}}